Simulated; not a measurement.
{"formula": "C15H14N4O4", "space_group": "P-1", "property": "refractive index and optical absorption", "method": {"name": "r²SCAN+rVV10 by independent particles, moved to HSE06's gap, without excitons, local fields, phonons or spin–orbit coupling", "program": "dft", "known_error": "In our tests on three crystals of molecules or rare-gas atoms the refractive index was 6 to 9% too high, partly because their relaxed cells are denser than the measured ones."}, "notes": ["Local fields, which are strong in a molecule or a molecular ion, would lower the index most along its bonds, and can halve the birefringence, though they hardly changed a carbonate's.", "The onsets rest on HSE06's gap, which is too narrow in such crystals, and leave out excitons, which lower a real edge and so take back much of that error, or reverse it. In our two tests, that gap lay 0.3 and 0.4 eV above the measured edge of absorption.", "Coordinates of k are in the reciprocal axes of the conventional cell."], "caution": "The crystal's structure or ground state is in some doubt; see the notes after the results.", "values": {"refractive_index_at_long_wavelengths": 1.92, "electronic_permittivity": 3.68, "refractive_index_at_589_nm": 2.09, "refractive_index_at_589_nm_by_polarisation": {"at 46° from b": 1.68, "at 44° from a": 2.0, "at 44° from b": 2.5}, "birefringence_at_long_wavelengths": 0.575, "birefringence_at_589_nm": 0.822, "abbe_number": null, "onset_of_direct_absorption_at_1_per_μm_eV": 2.61, "onset_above_band_gap_eV": 0.04, "onset_of_direct_absorption_at_10_per_μm_eV": 2.92, "direct_absorption_at_589_nm_per_μm": 0, "efficiency_of_an_ideal_solar_cell_0.5_μm_thick_by_direct_absorption_percent": 10.2}, "structure": {"cell": {"a": 7.555, "b": 9.164, "c": 10.042, "alpha": 97.06, "beta": 93.96, "gamma": 97.71}, "sites": [["C", "2i", 0.0371, 0.2297, 0.2928], ["C", "2i", 0.0284, 0.6394, 0.6634], ["C", "2i", 0.0347, 0.9024, 0.6644], ["C", "2i", 0.1641, 0.6408, 0.5767], ["C", "2i", 0.1712, 0.9038, 0.5781], ["C", "2i", 0.2372, 0.7731, 0.5334], ["C", "2i", 0.3087, 0.6744, 0.3095], ["C", "2i", 0.3242, 0.2906, 0.956], ["C", "2i", 0.3491, 0.7513, 0.9204], ["C", "2i", 0.3837, 0.7715, 0.4371], ["C", "2i", 0.3898, 0.3779, 0.0821], ["C", "2i", 0.419, 0.1848, 0.895], ["C", "2i", 0.4191, 0.8351, 0.0435], ["C", "2i", 0.4428, 0.6481, 0.8596], ["C", "2i", 0.4436, 0.2708, 0.5004], ["H", "2i", 0.0159, -0.0044, 0.3015], ["H", "2i", 0.0248, 0.4647, 0.3037], ["H", "2i", 0.1427, 0.2286, 0.2252], ["H", "2i", 0.1846, 0.6998, 0.2603], ["H", "2i", 0.2128, 0.5378, 0.5419], ["H", "2i", 0.2253, 1.0072, 0.5438], ["H", "2i", 0.1853, 0.5037, 0.1027], ["H", "2i", 0.2219, 0.7697, 0.8742], ["H", "2i", 0.3416, 0.2729, 0.5723], ["H", "2i", 0.3647, 0.1202, 0.8001], ["H", "2i", 0.411, 0.8845, 0.41], ["H", "2i", 0.3909, 0.5836, 0.7644], ["H", "2i", 0.3919, 0.1911, 0.4122], ["H", "2i", 0.4673, 0.3805, 0.4677], ["O", "2i", 0.058, 0.3849, 0.9432], ["O", "2i", 0.1278, 0.2536, 0.7653], ["O", "2i", 0.1676, 0.9501, 0.0557], ["O", "2i", 0.3832, 0.017, 0.2149], ["N", "2i", 0.1606, 0.3099, 0.8834], ["N", "2i", 0.3055, 0.4843, 0.1445], ["N", "2i", 0.3167, 0.9411, 0.1088], ["N", "2i", 0.3858, 0.5659, 0.2617]], "relaxed_in": "r²SCAN+rVV10", "starting_structure": "a measured one from the Crystallography Open Database"}, "ground_state": {"method": "r²SCAN+rVV10", "program": "dft", "energy_above_hull_meV_per_atom": 407, "magnetic_order": "none"}, "notes_on_the_results": {"notes": ["Every transition is moved up by 0.73 eV, which makes the least direct gap 2.61 eV, as in HSE06. The band gap in HSE06 is 2.56 eV, and without phonons nothing is absorbed between the two.", "The transition across r²SCAN+rVV10's least direct gap, at a point near k = (0.05, 0.4, −0.48), is weak: its Kane energy 2|p|²/m is 0.10 eV, as a mean over polarisations. The first transition at that point whose mean Kane energy is 1 eV or more lies 2.44 eV higher.", "Some polarisation reaches 1 per μm at 2.61 eV, and at 3.19 eV all of them do, a spread of 0.59 eV. The first polarisation lies at 43° from c and the last at 46° from b, 79° apart.", "Up to 10 eV, the mean ε₂, smoothed by 0.1 eV, has peaks of 4.7 at 3.1 eV, 3.8 at 6.2 eV and 1.0 at 7.7 eV.", "The mean index rises by 0.2925 from 656 to 486 nm, for an Abbe number of 3.7, which doesn't count, since the crystal absorbs at or near those wavelengths.", "Sunlight (AM1.5G) offers 5.4 mA/cm² above the band gap of 2.56 eV, of which a film 500 nm thick on a mirror, with no reflection at its front, absorbs 4.9. With only the radiative loss of a perfect absorber with that gap, a film's efficiency would be 10.2%.", "The remaining notes are on the crystal's structure and ground state.", "Its volume ends 8% smaller than in the measured structure from which it began. The calculation leaves out thermal and zero-point expansion.", "In our tests on crystals of molecules, so narrow a gap in r²SCAN+rVV10 was typically 25 to 40% narrower than HSE06's, which may itself be too narrow."]}, "run_times": {"this_property": ["HSE06 single point with band energies (74 atoms, 18 k-points, bands at 7 k-points): 57 s on 32 vCPUs (Intel Xeon).", "r²SCAN+rVV10 single point with independent-particle optics (74 atoms, 24 k-points, 12-point k-mesh for the optics, 289 bands, k·p interpolation between the k-points): 29 s on 16 vCPUs (AMD EPYC).", "r²SCAN+rVV10 single point with independent-particle optics (74 atoms, 24 k-points, 1 k-point for the optics, 94 empty bands): 63 s on 16 vCPUs (Intel Xeon).", "Together these used 55 vCPU-minutes."]}}